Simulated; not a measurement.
{"film": "amorphous In–Ga oxide (In:Ga = 2:1)", "defect": "one added H", "method": "Plane-wave PAW DFT in VASP 6.6.1, with the potentials In_d, Ga_d_GW, Zn, O and H, at 450 eV, in a periodic amorphous cell of about 72 metal atoms, made self-consistent at the one k-point (¼, ¼, ¼). Each run begins with a rough one in PBEsol, which in a charged cell gives a BRMIX warning, as it starts from neutral atoms. Every run is a single point at a structure that r²SCAN relaxed in our DFT code, in a cell that a learned potential had quenched. A defect's structure is a minimum from a search about one site. It needn't be the lowest there, nor its charge the stable one. The cell has one defect for about 100 O, and a uniform background cancels any charge. Its O are matched to the perfect film's by the least movement, which also names any vacant site, and a distance from the defect is from the nearest of that site and its H. The O K edge is the absorption of X-rays by one O's 1s electron, in the dipole approximation, as the mean of three polarisations. The cell is made self-consistent, without spin, with a whole 1s electron or half of one taken from that O and from the cell, in the meta-GGA r²SCAN or LAK. With that density held, the empty levels are found at four special k-points. A line's energy is its level, plus the cost in total energy of the whole hole in the same functional, plus one constant for each method, which puts crystalline ZnO's highest peak at 537.6 eV, the median of seven published spectra, which span 1.1 eV. Lines are Gaussians, 1 eV wide at half height, and there are no vibrations or excitations of a second electron. Everything is for 528 to 548 eV. The edge is where the cross-section first reaches 0.25 Mb, the mean energy is weighted by it, and a peak is a maximum that stands out by 3% of the highest. An initial-state shift is the depth of r²SCAN's 1s level with no hole, less the mean in the perfect cell. For that, the levels of the half of the atoms that lie furthest from the defect are aligned with the perfect cell's. The O is the hydroxyl's, or at a vacancy the one within 4 Å whose level the vacancy changes most, up or down. It's compared with the O at the same site of the perfect film. A film's spectrum would be the mean over all its O. The initial-state shifts aren't corrected for the charged defect's periodic images or background. In, Ga and Zn count as bonded to O within 2.65, 2.35 and 2.5 Å, and to H within 2.45, 2.2 and 2.25, and H to O within 1.3.", "film's_making": "The film is modelled by 8 cubic, periodic and stoichiometric cells of 180 atoms, with no surface and no hydrogen of their own. A learned potential cooled each from a melt, at 10 K/ps from 1,900 to 700 K, at no pressure. r²SCAN relaxed the cells to zero pressure, though a cube keeps a shear stress of about 1 GPa, and aged them: it put a vacancy (neutral, and +2) or a proton at each O, or a hydride beside each metal atom, relaxed, undid that and relaxed again, and kept any form that was over 0.04 eV lower with no O–O or metal–metal bond. A wider search can still find lower ones. A sputtered or ALD film isn't made so, and its structure may differ.", "known_errors": "At three sites in r²SCAN with a whole hole, a 3×3×3 mesh in place of the four k-points changed the cross-section by 1% on average, and moved the edge and peaks by at most 0.1 eV, though a faint peak can come or go. No larger cell was tried, and no second code has repeated a spectrum.", "lab_check": "Six measured peaks of crystalline β-Ga₂O₃, In₂O₃ and Mg(OH)₂ were compared with our nearest ones. On the scale that we had fixed beforehand, from the highest peaks of ZnO and MgO, r²SCAN's with a whole hole were 1.0 eV off on average, or 30% of the peaks' spacing, which misses our bar of 15%. That matched different peaks of MgO, so after seeing the spectra we set the scale here on ZnO alone. On it the miss is 0.5 eV (15%) with a whole hole in either functional, which is no fresh test. Half a hole does as well on the oxides, but gives no separate first peak in the hydroxide. The heights weren't checked, and we found no measured spectrum of a film like these or of a defect.", "series": "O K edges: added H atoms in amorphous In–Ga oxide (In:Ga = 2:1)", "cell": {"name": "cell 7, site 137", "atoms_with_no_defect": "In48 Ga24 O108", "side_Å": 13.21, "film's_density_g/cm³": 6.44}, "charge": "+1", "hydrogen_is": "a hydroxyl", "atoms_within_4_Å_of_the_defect_or_described_below,_by_their_numbers_in_this_cell,_xyz_in_Å": "H 180: 0.00 0.00 0.00; O 119: -0.16 0.26 0.94; O 153: 0.93 -0.63 -1.45; O 93: -2.00 -0.23 -0.98; In 16: -2.08 1.13 0.83; In 5: 0.09 -1.52 2.04; O 107: 2.05 1.56 -0.19; In 7: 2.51 -0.66 -0.12; O 165: -0.77 -2.59 0.03; In 28: -0.67 -1.77 -2.14; Ga 68: 1.15 2.64 0.97; O 110: 2.19 -1.04 1.88; In 13: 1.19 1.10 -2.61; O 123: -0.63 3.00 0.67; In 24: -2.17 1.30 -2.41; O 150: -0.21 2.64 -2.30; O 114: -0.69 0.08 -3.52; O 178: 0.20 -0.29 3.76; O 137: -2.76 2.54 -0.75; O 112: -1.88 1.80 2.88; O 179: -3.43 -0.15 1.82", "O": "atom 119", "is": "a hydroxyl's O", "neighbours_(and_how_many_O_each_metal_has)": "In at 2.10 Å (6 O), In at 2.12 Å (6 O); H at 0.982 Å", "from_the_defect_Å": 0.98, "in_the_perfect_film": "Ga at 1.86 Å (4 O), In at 2.06 Å (6 O), In at 2.09 Å (6 O)", "moved_from_there_Å": 0.08, "initial-state_shift_in_r²SCAN_eV": 0.2, "of_which_the_change_from_the_perfect_film_eV": 0.85, "absorption_in_the_perfect_film": {"cross-section_in_Mb_at_every_0.5_eV_from_528_eV": {"r²SCAN, whole hole": "0.00 0.00 0.00 0.00 0.01 0.03 0.08 0.16 0.33 0.61 0.83 0.80 0.68 0.57 0.53 0.56 0.61 0.63 0.69 0.83 0.88 0.85 0.79 0.73 0.74 0.73 0.65 0.57 0.51 0.47 0.43 0.42 0.39 0.35 0.32 0.30 0.29 0.30 0.32 0.33 0.34", "r²SCAN, half a hole": "0.00 0.00 0.00 0.01 0.03 0.06 0.11 0.19 0.36 0.59 0.75 0.79 0.70 0.58 0.56 0.60 0.63 0.63 0.76 0.91 0.93 0.95 0.95 0.94 0.92 0.89 0.83 0.75 0.67 0.61 0.60 0.57 0.51 0.45 0.39 0.35 0.34 0.36 0.38 0.39 0.40", "LAK, whole hole": "0.00 0.00 0.00 0.00 0.01 0.03 0.08 0.17 0.34 0.61 0.81 0.76 0.65 0.56 0.53 0.55 0.58 0.60 0.67 0.81 0.85 0.81 0.76 0.70 0.71 0.72 0.65 0.57 0.52 0.48 0.43 0.41 0.38 0.33 0.30 0.29 0.29 0.30 0.31 0.32 0.33"}, "peaks_in_eV_(and_Mb)": {"r²SCAN, whole hole": "533.1 (0.84), 537.9 (0.88)", "r²SCAN, half a hole": "533.4 (0.79), 538.7 (0.96)", "LAK, whole hole": "533.1 (0.82), 537.8 (0.85), 540.3 (0.72)"}, "edge_eV": {"r²SCAN, whole hole": 531.8, "r²SCAN, half a hole": 531.7, "LAK, whole hole": 531.77}, "mean_energy_eV": {"r²SCAN, whole hole": 538.77, "r²SCAN, half a hole": 539.08, "LAK, whole hole": 538.75}}, "absorption_with_the_defect": {"cross-section_in_Mb_at_every_0.5_eV_from_528_eV": {"r²SCAN, whole hole": "0.00 0.00 0.00 0.00 0.00 0.00 0.00 0.02 0.05 0.11 0.21 0.41 0.59 0.63 0.59 0.61 0.68 0.82 1.05 1.11 1.11 1.14 1.04 0.90 0.80 0.73 0.73 0.78 0.74 0.61 0.48 0.40 0.34 0.31 0.31 0.33 0.35 0.38 0.36 0.32 0.31", "r²SCAN, half a hole": "0.00 0.00 0.00 0.00 0.00 0.00 0.01 0.04 0.07 0.12 0.23 0.41 0.59 0.65 0.59 0.49 0.47 0.51 0.62 0.65 0.71 0.99 1.28 1.34 1.22 1.05 1.02 1.08 1.08 0.91 0.71 0.58 0.49 0.44 0.41 0.41 0.44 0.44 0.39 0.36 0.37", "LAK, whole hole": "0.00 0.00 0.00 0.00 0.00 0.00 0.00 0.01 0.04 0.09 0.18 0.36 0.55 0.62 0.60 0.65 0.74 0.84 1.02 1.10 1.08 1.09 1.00 0.86 0.79 0.71 0.69 0.73 0.74 0.64 0.51 0.42 0.35 0.31 0.31 0.32 0.33 0.36 0.36 0.32 0.30"}, "peaks_in_eV_(and_Mb)": {"r²SCAN, whole hole": "534.3 (0.63), 538.4 (1.14), 541.6 (0.78), 546.6 (0.38)", "r²SCAN, half a hole": "534.5 (0.65), 539.3 (1.35), 541.7 (1.10), 546.2 (0.45)", "LAK, whole hole": "537.4 (1.10), 541.8 (0.75), 546.7 (0.36)"}, "edge_eV": {"r²SCAN, whole hole": 533.11, "r²SCAN, half a hole": 533.07, "LAK, whole hole": 533.22}, "mean_energy_eV": {"r²SCAN, whole hole": 539.48, "r²SCAN, half a hole": 540.1, "LAK, whole hole": 539.5}}, "change_from_the_perfect_film_eV": {"edge": {"r²SCAN, whole hole": 1.32, "r²SCAN, half a hole": 1.37, "LAK, whole hole": 1.45}, "mean energy": {"r²SCAN, whole hole": 0.71, "r²SCAN, half a hole": 1.02, "LAK, whole hole": 0.75}}, "run_times": ["r²SCAN ground state, with core levels and field gradients, in VASP, 2 runs (180 to 181 atoms): 545 to 745 s each on 16 vCPUs (AMD EPYC, Intel Xeon).", "r²SCAN single point with a core hole, and its absorption at that density, in VASP, 2 runs (180 to 181 atoms): 2,417 to 2,650 s each on 16 vCPUs (AMD EPYC, Intel Xeon).", "r²SCAN single point with half a core hole, and its absorption at that density, in VASP, 2 runs (180 to 181 atoms): 2,414 to 2,907 s each on 16 vCPUs (AMD EPYC).", "LAK single point with a core hole, and its absorption at that density, in VASP, 2 runs (180 to 181 atoms): 2,403 to 2,865 s each on 16 vCPUs (AMD EPYC, Intel Xeon).", "LAK ground state, with core levels and field gradients, in VASP, 2 runs (180 to 181 atoms): 754 to 1,119 s each on 16 vCPUs (AMD EPYC)."]}